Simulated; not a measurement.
{"series": "Capture at the levels of Pb_Cd in zinc-blende CdTe", "what_changes": "the charge", "about": "These values are gathered from the members' own records, and the series may have further members that aren't given here. A pair of members is compared in the methods that have both. The methods disagree on it if two put it in opposite orders, each by more than any stated margin, and it's otherwise too close to tell if one is within that margin. Signs are counted likewise. A percentage is null where the mean size is within the margin. Agreement between methods doesn't show that they're right.", "quantities": [{"quantity": "the level above the valence band, in eV", "methods_and_checks": ["DFT, in supercells of 120 to 224 sites, with the screened hybrid HSE06, r²SCAN with 1/ε∞ of exact exchange (DD-r²SCAN), the middle-range hybrid HISS and plain r²SCAN. Each has its own band edges and its own curves, along the line between the two charges' minima. A small v is a vacancy. HSE06's levels passed their lab check, missing 55 measured ones, mostly in Si, Ge and GaN, by 0.13 eV on average (10% of the gap), while HISS's and r²SCAN's failed it. HSE06's differences within a host missed by 0.14 eV, nearly their own mean size, its only three in oxides were about 0.4 eV too shallow, and no gate oxide or silicon nitride was checked."], "members": [{"member": "(+2/+1)", "note": "It's outside the gap in r²SCAN.", "HSE06": 0.07, "DD-r²SCAN": 0.11}, {"member": "(+1/0)", "HSE06": 0.45, "DD-r²SCAN": 0.56, "HISS": 0.58, "r²SCAN": 0.26}]}, {"quantity": "the mean of the two charges' relaxation energies, in eV", "methods_and_checks": ["DFT, in supercells of 120 to 224 sites, with the screened hybrid HSE06, r²SCAN with 1/ε∞ of exact exchange (DD-r²SCAN), the middle-range hybrid HISS and plain r²SCAN. Each has its own band edges and its own curves, along the line between the two charges' minima. A small v is a vacancy. These missed their lab check: 20 in HSE06, mostly in GaN, were too large by 0.17 eV on average (53% of their mean), as an offset and not a factor, though changes within a host were good to 28%."], "members": [{"member": "(+2/+1)", "HSE06": 0.27, "DD-r²SCAN": 0.27, "HISS": 0.32, "r²SCAN": 0.19}, {"member": "(+1/0)", "HSE06": 0.21, "DD-r²SCAN": 0.22, "HISS": 0.24}]}, {"quantity": "the classical barrier to capturing an electron, in eV, where the level is in the gap and the curves give one under 2.5", "methods_and_checks": ["DFT, in supercells of 120 to 224 sites, with the screened hybrid HSE06, r²SCAN with 1/ε∞ of exact exchange (DD-r²SCAN), the middle-range hybrid HISS and plain r²SCAN. Each has its own band edges and its own curves, along the line between the two charges' minima. A small v is a vacancy. These missed their lab check: half of 16 in HSE06 were 0.12 to 2.3 eV where the measured activation energy is under 0.09, so a high one doesn't show that the real capture is slow."], "members": [{"member": "(+2/+1)", "note": "HSE06's, DD-r²SCAN's and HISS's rest on an extended curve."}, {"member": "(+1/0)", "note": "DD-r²SCAN's and HISS's rest on an extended curve."}]}, {"quantity": "the classical barrier to capturing a hole, in eV, where the level is in the gap and the curves give one under 2.5", "methods_and_checks": ["DFT, in supercells of 120 to 224 sites, with the screened hybrid HSE06, r²SCAN with 1/ε∞ of exact exchange (DD-r²SCAN), the middle-range hybrid HISS and plain r²SCAN. Each has its own band edges and its own curves, along the line between the two charges' minima. A small v is a vacancy. These missed their lab check: half of 16 in HSE06 were 0.12 to 2.3 eV where the measured activation energy is under 0.09, so a high one doesn't show that the real capture is slow."], "members": [{"member": "(+2/+1)", "HSE06": 0.04, "DD-r²SCAN": 0.02, "HISS": 0.01}, {"member": "(+1/0)", "note": "r²SCAN's rests on an extended curve.", "r²SCAN": 0.01}]}]}